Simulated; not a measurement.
{"formula": "Ti3NbSb", "space_group": "P-1", "property": "Bader charges", "method": {"name": "r²SCAN, with Bader's analysis of the density", "program": "our DFT code", "known_error": "In our tests on over 100 crystals, our DFT code's and VASP's mean charges of an element differed by 0.01 e in the median, and by about 0.3 e at most, in perchlorates, where our DFT code's match a calculation with all the electrons."}, "notes": ["Sites are numbered by element in the order of the structure's list, and are given only where an element's atoms differ by 0.05 e or more.", "A Bader charge is not an oxidation state: in a salt it's usually smaller, and in an alloy it also counts how the atoms share the space.", "Our own script averages the atoms' charges, and gives any maximum of the density on a bond between two like atoms of a non-metal or metalloid to those atoms.", "Electrons between the atoms, as in an electride, count as an atom's unless the density has a maximum there.", "The values leave out spin–orbit coupling."], "caution": "The crystal's structure or ground state is in some doubt; see the notes after the results.", "structure": {"cell": {"a": 4.939, "b": 5.698, "c": 6.939, "alpha": 79.4, "beta": 70.35, "gamma": 81.89}, "sites": [["Ti", "2i", 0.1391, 0.2908, 0.6145], ["Ti", "2i", 0.3805, 0.0987, 0.2032], ["Ti", "2i", 0.444, 0.6062, 0.1874], ["Nb", "1a", 0, 0, 0], ["Nb", "1c", 0, 0.5, 0], ["Sb", "2i", 0.2434, 0.7754, 0.6014]], "relaxed_in": "r²SCAN", "starting_structure": "a calculated one from the Alexandria database"}, "values": {"mean_charges_e": {"Ti": 0.66, "Nb": -0.45, "Sb": -1.54}, "charges_of_unlike_sites_e": {"Ti1": 0.74, "Ti2": 0.67, "Ti3": 0.58, "Nb1": -0.48, "Nb2": -0.42}, "mean_basin_volumes_Å3": {"Ti": 13.9, "Nb": 21.0, "Sb": 27.5}}, "ground_state": {"method": "r²SCAN", "program": "our DFT code", "energy_above_hull_meV_per_atom": 62, "magnetic_order": "antiferromagnetic", "kind_of_order_is_decided_in_this_method": false}, "notes_on_the_results": {"notes": ["The remaining notes are on the crystal's structure and ground state.", "The magnetic order is undecided, since the lowest states are too close to rank with confidence. Only some starts reach its moments, and DFT often gives such a metal moments that the real one lacks, so this one's may not be real."]}, "run_times": {"this_property": ["Our DFT code, r²SCAN single point with Bader charges (20 atoms, 288 k-points, spin-polarised): 5.2 min on 16 vCPUs (AMD EPYC)."]}}